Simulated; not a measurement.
{"material": "amorphous SiO₂/largely crystalline HfO₂ with an oxide layer of Sm, at 3.6×10¹⁴ cations/cm²", "family": "thinner and thicker dipole layers between amorphous silica and largely crystalline hafnia", "design": {"dopant": "Sm", "codopant": null, "share": 50, "cations": 4}, "added_cations_1e14_per_cm2": {"Sm": 3.63}, "method": "Learned potentials made this structure. NEP89 quenched the two films, and PET-MAD relaxed them, and then, with every mass set to 25 u, melted the middle of the stack at 5000 K, held it at 3200 K for 4.5 ps, cooled it to 1400 K in 9 ps and then to 100 K, and relaxed it. r²SCAN in our DFT code at 500 eV (PAW, Γ point, dipole correction) then relaxed it for up to 12 steps, towards 0.12 eV/Å. Atoms tagged 0 stayed where the potentials put them, and those tagged 2 moved as one body. The undoped stacks' and crystalline oxides' values were calculated beforehand in our DFT code, with the same PAW files. A threshold shift is the vacuum step of a blank, which is the same stack with a layer of HfO₂, less this stack's. The learned potential is poor for open 4f shells, so it melted Y in place of Sm, and only the DFT relaxation tells the two apart. There Sm is trivalent, with its 4f electrons held in the core, so their levels are left out of the gap. The blank's layer has as many cations as this one. What HSE06 adds to the blank is taken from a blank with eight. No cell was tested for whether bonds still join the silica to the hafnia.", "check_against_measurements": "At this dose the method failed its check. With La, Al and Y, mean shifts from the blank were 0.165 V off, where predicting no shift gives 0.166, though the three came out in the measured order. From the stack with no layer, which wasn't the check's zero, they were 0.05 V off. The measured values were interpolated or scaled from other doses, and the other elements and quantities are unchecked at this one. No measured shift was compared for Sm.", "limits": "There is no silicon channel, gate metal or fixed charge, and the layer was put at the interface by hand. The potentials have no explicit long-range electrostatics. PET-MAD's energies favour large dipoles more than r²SCAN's do, so it probably exaggerates differences between layers. The slab's free faces can set its gap. The melt's height is fixed by an assumed volume for each oxide, which the added thickness mostly repeats.", "note": "This is one small glass. Its step scatters from glass to glass by 0.6 to 1.2 V, depending on the layer, so only the mean of many is a prediction. A state's shares are as our DFT code divides it among the atoms, and another division would give other shares.", "caution": "Some of these results are doubtful; see the notes after them.", "zero_of_the_shifts": "The blank only adds HfO₂ to HfO₂, which should shift nothing, yet its vacuum step lies 0.21 ± 0.05 V from that of the stack with no layer, for an unknown cause. So the zero of these shifts is unsure by about that much, and those from the blank were mostly more negative than the measured ones.", "threshold_shift_of_all_cells_V": {"mean": -0.344, "standard_error": 0.074, "cells": 128, "mean_from_the_stack_with_no_layer": -0.13}, "r2SCAN": {"vacuum_step_hafnia_less_silica_eV": -0.839, "slab_gap_eV": 4.044, "highest_filled_state_shares": {"O": 0.94, "Si": 0.0, "Hf": 0.06, "Sm": 0.0}, "lowest_empty_state_shares": {"O": 0.43, "Si": 0.04, "Hf": 0.49, "Sm": 0.04}, "threshold_shift_V": -0.624, "largest_force_left_eV_per_angstrom": 0.076, "dopants": {"Sm": {"effective_coordination_number": 5.82, "oxygen_bond_angstrom": 2.347, "share_of_its_oxygens_on_Si": 0.63, "share_of_its_oxygens_on_Hf": 0.53}}, "Si_O_Si_bridges": 42, "oxygens_on_one_Si": 12, "O_O_bonds": 0}, "structure_from_the_learned_potentials": {"cell_angstrom": [10.5, 10.5, 28.0], "elements": "O Si O Si O O Si Si O Si O Si O O O O Si O O O O Si Si O O O Si O O O O O Si O O O O Si O O O O Si O O Si Si Si O O O Si O O Si O O O O O O Si Si O O O O O Si Si Si Si O O O O O Hf O Hf O Hf O O O O Hf O O O Hf O O O Hf Hf O O O O O Hf O O O Hf O O O O O Hf Hf Hf Hf Hf Hf O O Hf O O O O Hf Hf O Hf O O Hf O Hf O O O O Hf Hf Hf O O O O O O Sm O Sm O Sm O O Sm", "tags": "1100011110000011101010000110011010101000100101000000110010011111111111001212111211112212122112111112212212221221121221222122121222221111221212111111111111", "positions_angstrom": [[1.059, 1.707, 14.373], [6.329, 3.63, 10.98], [5.775, 4.204, 5.713], [0.482, 7.724, 6.356], [7.397, 4.171, 7.722], [3.025, 3.827, 10.146], [5.488, 0.57, 10.635], [6.879, 10.41, 13.114], [6.801, 3.654, 12.577], [7.151, 4.893, 6.276], [1.87, 5.605, 8.591], [2.647, 4.184, 8.602], [4.549, 8.046, 6.614], [10.038, 4.964, 7.587], [7.222, 2.959, 9.813], [5.967, 5.25, 10.724], [5.881, 6.796, 10.071], [0.224, 9.252, 5.812], [7.252, 7.736, 10.053], [6.677, 8.81, 7.727], [5.297, 2.252, 11.059], [1.114, 0.074, 6.264], [10.056, 5.0, 5.956], [2.691, 8.866, 8.517], [0.391, 0.531, 7.632], [2.623, 4.72, 15.488], [2.502, 3.665, 11.665], [0.072, 7.45, 7.931], [1.223, 1.496, 5.483], [10.204, 5.845, 10.101], [0.25, 0.387, 12.294], [8.544, 4.627, 5.452], [3.438, 8.951, 10.008], [0.797, 4.043, 5.476], [2.24, 2.099, 11.878], [3.434, 2.932, 5.767], [6.774, 10.426, 9.835], [5.918, 7.465, 7.245], [4.088, 4.281, 7.866], [10.306, 6.548, 5.474], [6.987, 8.845, 13.374], [8.363, 1.619, 7.817], [0.286, 5.98, 8.612], [1.175, 4.486, 11.827], [2.669, 10.062, 6.317], [8.011, 4.619, 13.352], [9.507, 0.617, 8.44], [7.537, 9.067, 9.072], [5.611, 6.534, 8.537], [2.092, 7.518, 6.304], [8.942, 9.605, 8.544], [4.738, 3.371, 6.67], [5.488, 0.064, 12.198], [9.657, 1.023, 10.028], [7.131, 2.637, 8.207], [1.788, 3.089, 7.729], [9.125, 4.582, 12.165], [5.706, 2.26, 7.44], [6.842, 6.506, 6.308], [7.59, 6.171, 13.574], [4.184, 10.438, 9.935], [9.407, 0.175, 11.412], [3.726, 5.029, 14.348], [4.632, 7.795, 10.493], [3.542, 4.053, 12.913], [2.483, 8.852, 11.261], [6.425, 0.786, 14.412], [8.11, 0.683, 12.357], [1.502, 1.129, 12.938], [10.414, 5.464, 11.682], [1.808, 2.898, 6.092], [3.081, 8.616, 6.952], [9.208, 7.883, 18.267], [1.976, 9.01, 22.544], [7.276, 5.781, 16.661], [5.477, 9.008, 22.54], [1.848, 1.886, 16.876], [0.27, 6.482, 18.398], [6.794, 8.439, 17.302], [3.727, 2.61, 22.106], [1.886, 5.316, 18.85], [3.401, 1.46, 18.414], [3.565, 10.032, 17.157], [2.74, 0.191, 13.478], [3.73, 4.08, 20.715], [7.229, 4.078, 20.724], [5.338, 4.698, 17.092], [1.985, 6.567, 22.489], [2.175, 8.773, 15.089], [0.226, 4.083, 20.728], [7.226, 2.606, 22.111], [4.898, 8.948, 15.186], [3.949, 3.416, 17.707], [8.976, 6.566, 22.496], [3.224, 8.078, 16.62], [0.349, 1.271, 18.38], [0.12, 4.98, 16.916], [4.587, 6.556, 16.59], [1.592, 7.674, 17.587], [1.98, 3.758, 22.536], [7.231, 1.353, 20.525], [5.468, 0.04, 16.249], [3.735, 6.608, 20.53], [0.219, 1.357, 20.53], [0.15, 6.709, 12.623], [5.479, 5.197, 21.012], [0.224, 9.328, 20.73], [7.23, 6.606, 20.534], [8.856, 5.381, 18.796], [3.725, 9.328, 20.724], [8.975, 3.757, 22.544], [8.698, 4.239, 16.761], [1.959, 3.995, 17.327], [3.728, 7.859, 22.117], [2.033, 0.371, 15.537], [0.226, 7.861, 22.124], [8.977, 5.198, 21.02], [1.94, 0.13, 18.977], [5.478, 1.314, 22.476], [7.227, 7.858, 22.12], [3.726, 1.353, 20.524], [8.999, 0.216, 18.876], [7.229, 9.325, 20.726], [5.478, 6.564, 22.49], [8.903, 9.4, 16.958], [0.225, 2.61, 22.114], [5.462, 0.883, 18.386], [5.478, 10.442, 21.007], [0.229, 6.609, 20.538], [8.975, 9.009, 22.548], [1.975, 10.445, 21.013], [5.474, 3.756, 22.537], [7.344, 6.842, 18.45], [7.48, 0.423, 16.762], [8.431, 3.964, 14.778], [9.304, 2.586, 17.812], [1.975, 1.318, 22.481], [8.975, 10.446, 21.014], [7.459, 1.61, 18.364], [1.98, 5.199, 21.014], [1.764, 2.729, 18.989], [8.973, 1.315, 22.487], [4.115, 1.355, 15.529], [5.765, 5.513, 18.865], [0.184, 10.425, 16.702], [8.758, 8.383, 15.303], [4.956, 2.293, 13.734], [3.949, 6.534, 13.854], [6.502, 7.406, 15.197], [9.177, 9.115, 11.293], [9.044, 7.965, 13.123], [6.876, 3.281, 17.353], [5.096, 4.26, 14.917], [3.377, 8.564, 13.206]]}, "structure_after_r2SCAN": {"cell_angstrom": [10.5, 10.5, 28.0], "elements": "O Si O Si O O Si Si O Si O Si O O O O Si O O O O Si Si O O O Si O O O O O Si O O O O Si O O O O Si O O Si Si Si O O O Si O O Si O O O O O O Si Si O O O O O Si Si Si Si O O O O O Hf O Hf O Hf O O O O Hf O O O Hf O O O Hf Hf O O O O O Hf O O O Hf O O O O O Hf Hf Hf Hf Hf Hf O O Hf O O O O Hf Hf O Hf O O Hf O Hf O O O O Hf Hf Hf O O O O O O Sm O Sm O Sm O O Sm", "tags": "1100011110000011101010000110011010101000100101000000110010011111111111001212111211112212122112111112212212221221121221222122121222221111221212111111111111", "positions_angstrom": [[1.162, 1.63, 14.173], [6.265, 3.598, 10.906], [5.775, 4.204, 5.713], [0.482, 7.724, 6.356], [7.397, 4.171, 7.722], [3.058, 3.847, 10.12], [5.486, 0.608, 10.518], [6.887, 10.285, 13.024], [6.706, 3.518, 12.495], [7.151, 4.893, 6.276], [1.87, 5.605, 8.591], [2.647, 4.184, 8.602], [4.549, 8.046, 6.614], [10.038, 4.964, 7.587], [7.259, 2.96, 9.802], [5.926, 5.228, 10.696], [5.852, 6.784, 10.078], [0.224, 9.252, 5.812], [7.207, 7.743, 10.058], [6.677, 8.81, 7.727], [5.213, 2.26, 10.811], [1.114, 0.074, 6.264], [10.056, 5.0, 5.956], [2.691, 8.866, 8.517], [0.391, 0.531, 7.632], [2.566, 4.695, 15.293], [2.47, 3.525, 11.574], [0.072, 7.45, 7.931], [1.223, 1.496, 5.483], [10.188, 5.8, 10.087], [0.354, 0.193, 12.208], [8.544, 4.627, 5.452], [3.418, 8.954, 9.98], [0.797, 4.043, 5.476], [2.344, 1.927, 11.67], [3.434, 2.932, 5.767], [6.79, 10.452, 9.778], [5.918, 7.465, 7.245], [4.088, 4.281, 7.866], [10.306, 6.548, 5.474], [6.849, 8.693, 13.084], [8.363, 1.619, 7.817], [0.286, 5.98, 8.612], [1.031, 4.136, 11.672], [2.669, 10.062, 6.317], [7.951, 4.454, 13.2], [9.507, 0.617, 8.44], [7.537, 9.067, 9.072], [5.611, 6.534, 8.537], [2.092, 7.518, 6.304], [8.942, 9.605, 8.544], [4.738, 3.371, 6.67], [5.549, 0.179, 12.1], [9.685, 1.028, 10.025], [7.131, 2.637, 8.207], [1.788, 3.089, 7.729], [9.032, 4.359, 11.988], [5.706, 2.26, 7.44], [6.842, 6.506, 6.308], [7.562, 6.018, 13.327], [4.2, 10.402, 9.875], [9.473, 0.092, 11.352], [3.74, 4.906, 14.215], [4.58, 7.769, 10.522], [3.454, 3.95, 12.821], [2.41, 8.903, 11.184], [6.394, 0.533, 14.38], [8.215, 0.509, 12.391], [1.615, 0.994, 12.766], [10.359, 5.223, 11.613], [1.808, 2.898, 6.092], [3.081, 8.616, 6.952], [9.132, 7.856, 18.008], [1.973, 9.023, 22.324], [7.255, 5.744, 16.492], [5.473, 9.021, 22.32], [1.828, 1.856, 16.677], [0.223, 6.453, 18.19], [6.609, 8.445, 17.111], [3.724, 2.624, 21.886], [1.874, 5.334, 18.622], [3.437, 1.407, 18.171], [3.61, 9.786, 17.13], [2.937, 0.203, 13.381], [3.726, 4.093, 20.495], [7.225, 4.092, 20.504], [5.33, 4.61, 16.956], [1.982, 6.58, 22.268], [2.16, 8.726, 14.903], [0.223, 4.096, 20.507], [7.222, 2.619, 21.89], [4.807, 8.83, 15.03], [3.923, 3.368, 17.541], [8.972, 6.579, 22.275], [3.164, 7.963, 16.46], [0.362, 1.267, 18.188], [0.097, 4.951, 16.717], [4.504, 6.421, 16.426], [1.448, 7.679, 17.326], [1.977, 3.772, 22.316], [7.227, 1.367, 20.304], [5.547, -0.261, 16.262], [3.731, 6.621, 20.31], [0.215, 1.37, 20.309], [0.152, 6.392, 12.634], [5.476, 5.21, 20.792], [0.221, 9.342, 20.51], [7.226, 6.62, 20.313], [8.824, 5.375, 18.583], [3.722, 9.341, 20.503], [8.971, 3.771, 22.324], [8.689, 4.21, 16.621], [1.933, 3.971, 17.15], [3.724, 7.872, 21.896], [2.055, 0.298, 15.408], [0.223, 7.875, 21.903], [8.973, 5.212, 20.8], [1.937, 0.124, 18.751], [5.474, 1.328, 22.256], [7.223, 7.872, 21.9], [3.722, 1.366, 20.304], [9.029, 0.184, 18.672], [7.225, 9.339, 20.506], [5.474, 6.577, 22.269], [8.954, 9.406, 16.734], [0.222, 2.624, 21.894], [5.495, 0.767, 18.28], [5.474, 10.455, 20.787], [0.225, 6.622, 20.318], [8.971, 9.023, 22.328], [1.972, 10.459, 20.793], [5.47, 3.769, 22.316], [7.289, 6.854, 18.24], [7.519, 0.38, 16.614], [8.398, 3.872, 14.641], [9.3, 2.558, 17.63], [1.971, 1.332, 22.26], [8.971, 10.459, 20.794], [7.477, 1.572, 18.192], [1.976, 5.212, 20.794], [1.753, 2.719, 18.783], [8.969, 1.328, 22.267], [4.11, 1.174, 15.658], [5.743, 5.51, 18.678], [0.194, 10.4, 16.471], [8.667, 8.395, 15.1], [4.787, 1.997, 13.692], [4.129, 6.374, 13.692], [6.344, 7.188, 14.913], [9.211, 9.056, 11.084], [9.062, 7.84, 12.942], [6.871, 3.244, 17.223], [5.059, 4.115, 14.824], [3.497, 8.451, 13.054]]}, "notes_on_the_results": {"known_limit": "Where our DFT code holds a lanthanide's 4f shell in the core, it uses pslibrary's PAW files with an added f projector. That projector was set by agreement with VASP, so a repeat in VASP isn't wholly independent. "}, "run_times": ["melt and quench of 2 cells with the learned potential PET-MAD, 64 runs (154 atoms): 2,962 to 6,970 s each on 4 vCPUs (AMD EPYC).", "r²SCAN relaxation in our DFT code, 128 runs (154 atoms): 125 to 928 s each on 16 vCPUs (AMD EPYC, Intel Xeon).", "HSE06 single point in our DFT code, 4 runs (154 atoms): 391 to 704 s each on 16 vCPUs (AMD EPYC, Intel Xeon)."]}